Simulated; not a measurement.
{"formula": "CaMo(BO3)2", "space_group": "C2/c", "property": "relaxed structure and formation energy", "method": {"name": "r²SCAN+U (U = 2.7 eV on Mo)", "program": "our DFT code", "known_error": "On oxides and halides with a U in our tests, it missed measured formation enthalpies by 0.03 eV per atom and volumes by 1% on average. Its competing phases and elements may have used one too. Put on one zero, their energies agreed within 0.13 meV per atom in nine of ten, but about one magnetic run in fifty ended in another state."}, "notes": ["A learned potential took the relaxation's first steps, and DFT finished it. No distortion of lower symmetry was looked for, except any that an order of spins or orbitals brings, so the crystal may be unstable against one.", "The hull is built from a list of measured and predicted phases of these elements, in the same method. Most of those were relaxed by a learned potential and then loosely by DFT, which in a few left the potential's cell as it was.", "The energies of the metals with a U, and of O₂, F₂ and Cl₂, each have a shift that is fitted to measured formation enthalpies.", "A label such as O1 counts that element's sites, in the structure's order.", "The formation energy is relative to fcc Ca, Mo's fitted energy, α-rhombohedral B and O₂'s fitted energy.", "Our list of phases has no other structure of this formula, so none was compared.", "In r²SCAN+U, our DFT code puts Mo₂O₃, of which our lists have no measured sample, 0.2 eV per Mo below a mixture of Mo and MoO₂, with the metal at its fitted energy. VASP, whose U acts on other orbitals, puts it 0.1 eV above. So the energy of a reaction in which trivalent Mo changes its valence is unsure by a few tenths of an eV per Mo, which can bear on the energy above the hull. The U also works against Mo–Mo bonds, and removes the pairs of MoO₂'s measured structure.", "The gap in r²SCAN+U may be too narrow, but a U on Mo or W can also open a gap in a crystal that is really a metal.", "r²SCAN+U can choose the wrong magnetic order, or give one to a crystal that really has none."], "caution": "Some of these results are doubtful; see the notes after them.", "values": {"formation_energy_eV_per_atom": -2.669, "energy_above_hull_meV_per_atom": 67, "band_gap_eV": 1.82, "gap_is_direct": false, "least_direct_gap_eV": 1.86, "density_g_per_cm3": 3.8, "volume_Å3_per_atom": 11.09, "magnetic_order": "antiferromagnetic", "kind_of_order_is_decided_in_this_method": true, "net_moment_μB_per_formula_unit": 0.0, "dimensions_of_bonding": 3, "is_polar": false, "nearest_neighbours_Å": {"B–O": 1.36, "Mo–O": 2.0, "Ca–O": 2.33}, "neighbours": {"Ca": "8 O at 2.33 to 2.68 Å", "Mo": "6 O (2 at 2.00, 2 at 2.01 and 2 at 2.12 Å) [MoO₆ octahedron, angles 78 to 104°]", "B": "3 O (1 at 1.36 and 2 at 1.38 Å)", "O1": "1 B at 1.38 Å, 1 Mo at 2.01 Å (B–O–Mo 126°) and 1 Ca at 2.33 Å", "O2": "1 B at 1.38 Å, 1 Mo at 2.12 Å (B–O–Mo 123°) and 2 Ca at 2.40 and 2.57 Å", "O3": "1 B at 1.36 Å, 1 Mo at 2.00 Å (B–O–Mo 140°) and 1 Ca at 2.68 Å"}, "shortest_distances_of_other_pairs_Å": {"Ca–B": 2.98, "Ca–Mo": 3.53, "Ca–Ca": 3.61}, "lowest_mixture_of_other_formulas": [{"formula": "CaB2O4", "space_group": "Pccn", "share_of_atoms": 0.467, "formation_energy_eV_per_atom": -3.019, "structure_is_from": "the Materials Project"}, {"formula": "MoBO3", "space_group": "R-3c", "share_of_atoms": 0.333, "formation_energy_eV_per_atom": -2.383, "structure_is_by_analogy": true}, {"formula": "CaMoO4", "space_group": "I4_1/a", "share_of_atoms": 0.2, "formation_energy_eV_per_atom": -2.662, "structure_is_from": "the Materials Project"}], "energy_above_that_mixture_meV_per_atom": 67}, "structure": {"cell": {"a": 8.364, "b": 9.18, "c": 6.008, "beta": 105.94}, "sites": [["Ca", "4e", 0, 0.1088, 0.25], ["Mo", "4e", 0, 0.6891, 0.25], ["B", "8f", 0.2141, 0.4091, 0.2181], ["O", "8f", 0.1083, 0.3055, 0.0924], ["O", "8f", 0.1276, 0.1308, 0.658], ["O", "8f", 0.1796, 0.4458, 0.7137]], "relaxed_in": "r²SCAN+U (U = 2.7 eV on Mo)", "before_relaxation": {"source": "a calculated one from the Alexandria database", "space_group": "C2/c", "cell": {"a": 8.483, "b": 9.297, "c": 6.117, "beta": 106.48}, "sites": [["Ca", "4e", 0, 0.1105, 0.25], ["Mo", "4e", 0, 0.689, 0.25], ["B", "8f", 0.2146, 0.409, 0.2184], ["O", "8f", 0.1087, 0.3057, 0.0935], ["O", "8f", 0.1271, 0.1308, 0.6584], ["O", "8f", 0.1802, 0.4471, 0.7163]]}}, "notes_on_the_results": {"notes": ["Through its 8 O, Ca shares edges with 2 Ca, 3 Mo and 2 B, and corners with 2 Mo and 4 B. Through its 6 O, Mo shares edges with 3 Ca, and corners with 2 Ca and 6 B. Through its 3 O, B shares an edge with 1 Ca, and corners with 2 Ca and 3 Mo.", "Occupations of the d shells' natural orbitals, out of 1 for each spin, with U = 2.7 eV on Mo: Mo, majority 0.98 × 2, 0.35, 0.33, 0.26 and minority 0.31, 0.30, 0.19, 0.13, 0.12.", "The electrons with a U may settle in several states, and this is the lowest that a search found in this cell.", "The band gap is indirect, from a point near k = (0.51, 0, 0.16) to Γ. The least direct gap lies at the zone-boundary point k = (0, 1, 0). Here k is in the reciprocal axes of the conventional cell."]}, "run_times": {"relaxation_and_ground_state": ["The learned potential PET-MAD, first guess at the structure, which DFT may not use (20 atoms): 20 s on 4 vCPUs (AMD EPYC).", "Our DFT code, r²SCAN+U single point, 10 runs (20 atoms): from 8 s (50 k-points, light settings) to 26 s (50 k-points, spin-polarised, light settings) on 4 vCPUs (AMD EPYC), summing to 2.8 min.", "Our DFT code, r²SCAN+U single point, 11 runs (spin-polarised): from 11 s (40 atoms, 24 k-points, light settings) to 38 s (20 atoms, 192 k-points) on 16 vCPUs (AMD EPYC), summing to 3.2 min.", "Our DFT code, r²SCAN+U search for the lowest filling of the orbitals, 2 runs (20 atoms, 12 k-points, spin-polarised, light settings): 15 s to 2.2 min each on 4 vCPUs (AMD EPYC).", "Our DFT code, r²SCAN+U relaxation (20 atoms, 50 k-points, spin-polarised, 8 steps): 20 s on 16 vCPUs (AMD EPYC).", "Our DFT code, r²SCAN+U single point with band energies, 2 runs (20 atoms, 192 k-points, spin-polarised): 29 s (bands at 21 k-points) and 45 s (bands at 90 k-points) on 16 vCPUs (AMD EPYC).", "Together these used 98 vCPU-minutes."]}}